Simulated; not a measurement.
{"formula": "Cu2MgSn3S8", "space_group": "R-3m", "property": "relaxed structure and formation energy", "method": {"name": "r²SCAN", "program": "dft", "known_error": "On compounds other than oxides and halides in our tests, it missed measured formation enthalpies by 0.06 eV per atom and volumes by 1.6% on average. Its competing phases and elements may have used any of our builds. Put on one zero, their energies agreed within 0.13 meV per atom in nine of ten, but about one magnetic run in fifty ended in another state."}, "notes": ["A learned potential took the relaxation's first steps, and DFT finished it. No distortion of lower symmetry was looked for, except any that an order of spins or orbitals brings, so the crystal may be unstable against one.", "The values with spin–orbit coupling rest on a further run, with no atom moved. All the others leave it out.", "The hull is built from a list of measured and predicted phases of these elements, in the same method. Most of those were relaxed by a learned potential and then loosely by DFT, which in a few left the potential's cell as it was.", "In our tests the cohesive energies of 22 transition metals missed by 0.4 eV per atom on average, and a compound carries its elements' errors in proportion.", "A label such as S1 counts that element's sites, in the structure's order.", "The formation energy is relative to fcc Cu, hcp Mg, grey Sn and orthorhombic S₈.", "Our list of phases has no other structure of this formula, so none was compared.", "r²SCAN puts Cu's and Ag's filled d levels too high, so such a compound's gap is typically 0.6 to 1.1 eV too narrow, and can close."], "caution": "Some of these results are doubtful; see the notes after them.", "values": {"formation_energy_eV_per_atom": -0.658, "energy_above_hull_meV_per_atom": 0, "cohesive_energy_eV_per_atom": 3.72, "band_gap_eV": 0.76, "gap_is_direct": false, "least_direct_gap_eV": 0.8, "density_g_per_cm3": 4.46, "volume_Å3_per_atom": 20.31, "magnetic_order": "none", "formation_energy_with_spin_orbit_eV_per_atom": -0.654, "band_gap_with_spin_orbit_eV": 0.76, "least_direct_gap_with_spin_orbit_eV": 0.79, "dimensions_of_bonding": 3, "is_polar": false, "nearest_neighbours_Å": {"Cu–S": 2.28, "Mg–S": 2.56, "Sn–S": 2.56}, "neighbours": {"Cu": "4 S (3 at 2.28 and 1 at 2.46 Å) [CuS₄ tetrahedron, angles 104 to 115°]", "Mg": "6 S at 2.56 Å [MgS₆ octahedron]", "Sn": "6 S (4 at 2.56 and 2 at 2.62 Å) [SnS₆ octahedron]", "S1": "1 Cu at 2.46 Å and 3 Sn at 2.62 Å", "S2": "1 Cu at 2.28 Å, 2 Sn at 2.56 Å and 1 Mg at 2.56 Å"}, "shortest_distances_of_other_pairs_Å": {"Mg–Sn": 3.68, "Sn–Sn": 3.7}, "lowest_mixture_of_other_formulas": [{"formula": "Cu3SnS4", "space_group": "I-42m", "share_of_atoms": 0.381, "formation_energy_eV_per_atom": -0.435, "structure_is_from": "Alexandria"}, {"formula": "SnS2", "space_group": "P-3m1", "share_of_atoms": 0.357, "formation_energy_eV_per_atom": -0.492, "structure_is_from": "the Materials Project"}, {"formula": "MgS", "space_group": "Fm-3m", "share_of_atoms": 0.143, "formation_energy_eV_per_atom": -1.677, "structure_is_from": "the Materials Project"}, {"formula": "Sn2S3", "space_group": "Pnma", "share_of_atoms": 0.119, "formation_energy_eV_per_atom": -0.491, "structure_is_from": "the Materials Project"}], "energy_above_that_mixture_meV_per_atom": -18}, "measured": ["Measured on Cu2MgSn3S8 (cubic, Fd-3m): band gap 1.65 eV (powder).", "Measured on Cu2MgSn3S8 (cubic, Fd-3m): density 4.49 g/cm³ (powder, calculated from lattice parameters, X-ray)."], "structure": {"cell": {"a": 7.408, "c": 17.951}, "sites": [["Cu", "6c", 0, 0, 0.388], ["Mg", "3a", 0, 0, 0], ["Sn", "9d", 0.5, 0, 0.5], ["S", "6c", 0, 0, 0.2509], ["S", "18h", 0.1606, 0.8394, 0.0849]], "relaxed_in": "r²SCAN", "before_relaxation": {"source": "a guess, made by putting other elements into another crystal's structure, and relaxing or resizing it with learned potentials", "space_group": "R-3m", "cell": {"a": 7.41, "c": 18.442}, "sites": [["Cu", "6c", 0, 0, 0.4139], ["Mg", "3a", 0, 0, 0], ["Sn", "9d", 0.5, 0, 0.5], ["S", "6c", 0, 0, 0.2469], ["S", "18h", 0.1596, 0.8404, 0.0858]]}}, "notes_on_the_results": {"notes": ["The crystal's relaxation moved far from the starting structure.", "Through its 4 S, Cu shares corners with 3 Mg and 9 Sn. Through its 6 S, Mg shares edges with 6 Sn, and corners with 6 Cu. Through its 6 S, Sn shares edges with 2 Mg and 4 Sn, and corners with 6 Cu.", "No moments survive from a start with parallel spins.", "The band gap is indirect, from a point near k = (0.17, 0, 0.79) to Γ. The least direct gap lies at Γ. Here k is in the reciprocal axes of the conventional cell."]}, "run_times": {"relaxation_and_ground_state": ["The learned potential PET-MAD, first guess at the structure, which DFT may not use (14 atoms): 10 s on 4 vCPUs (AMD EPYC).", "r²SCAN single point, 4 runs (14 atoms): from 8 s (50 k-points) to 17 s (6×6×6 k-mesh) on 4 vCPUs (AMD EPYC), summing to 51 s.", "r²SCAN relaxation (14 atoms, 4×4×4 k-mesh, 9 steps): 39 s on 4 vCPUs (AMD EPYC).", "r²SCAN single point with band energies (14 atoms, 108 k-points, bands at 61 k-points): 10 s on 16 vCPUs (AMD EPYC).", "r²SCAN single point with band energies (14 atoms, 108 k-points, bands at 26 k-points): 12 s on 4 vCPUs (AMD EPYC).", "r²SCAN+SOC single point with band energies (14 atoms, 50 k-points, bands at 11 k-points): 13 s on 16 vCPUs (AMD EPYC).", "Together these used 14 vCPU-minutes."]}}